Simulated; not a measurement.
{"formula": "CdS", "space_group": "P6_3mc", "property": "relaxed structure and ground state", "method": {"name": "PBEsol", "program": "VASP 6.6.1", "in_general": "The crystal is relaxed with density functional theory in VASP, a plane-wave PAW code, using PBEsol, a GGA functional, with spin. DFT starts from a learned potential's guess (PET-MAD or PET-OMat) where that lies near the starting structure, and from the starting structure too where the guess goes far. A few collinear magnetic orders are tried wherever a moment survives, and the relaxation keeps the starting symmetry unless such an order lowers it. All this is at 0 K, for perfectly ordered crystals, without zero-point energy, spin–orbit coupling, a Hubbard U or long-range dispersion forces. VASP gives the energies, forces and stresses, and our own optimiser moves the atoms and the cell, with the stress corrected for the finite cutoff."}, "structure": {"cell": {"a": 4.125, "c": 6.707}, "sites": [["Cd", "2b", "1/3", "2/3", 0], ["S", "2b", "1/3", "2/3", 0.3765]], "relaxed_in": "PBEsol", "starting_structure": "a measured one from the Crystallography Open Database", "before_relaxation": {"space_group": "P6_3mc", "cell": {"a": 4.15, "c": 6.737}, "sites": [["Cd", "2b", "1/3", "2/3", 0], ["S", "2b", "1/3", "2/3", 0.375]]}}, "values": {"volume_Å3_per_atom": 24.7, "density_g_per_cm3": 4.86, "formation_energy_eV_per_atom": -0.633, "band_gap_eV": 1.09, "least_direct_gap_eV": 1.09, "magnetic_order": "none"}, "measured": ["Measured at an unlisted temperature: a = 4.150 Å and c = 6.737 Å (Ulrich and Zachariasen, Zeitschrift für Kristallographie, 1925; COD 1011054). Cells that old were often given in kX units, and so may be 0.2% too short. The relaxed volume is 1.6% smaller. In the measured cell, the relaxed fractional coordinates put every atom within 0.01 Å of its measured place."], "notes_on_the_results": {"notes": ["Relaxed CdS: space group P6_3mc, 4 atoms in the primitive cell, 24.70 Å³ per atom, 4.86 g/cm³", "Neighbours: Cd has 4 S (3 at 2.52 and 1 at 2.53 Å) [CdS₄ tetrahedron]. S has 4 Cd (3 at 2.52 and 1 at 2.53 Å).", "Formation energy: −0.633 eV per atom, from hcp Cd (space group P6_3/mmc) and orthorhombic S₈ (space group Fddd).", "Magnetism: no moments survive from a start with parallel spins.", "Band gap (PBEsol): 1.09 eV, direct, at Γ."]}, "run_times": {"this_calculation": ["VASP, PBEsol single point, 2 runs (4 atoms): 12 s (75 k-points, spin-polarised, light settings) and 14 s (245 k-points) on 16 vCPUs (AMD EPYC).", "The learned potential PET-OMat, finite-difference Hessian to precondition DFT's relaxation (4 atoms): 8 s on 4 vCPUs (Intel Xeon).", "VASP, PBEsol relaxation (4 atoms, 75 k-points, 3 steps): 20 s on 16 vCPUs (Intel Xeon).", "VASP, PBEsol single point with band energies (4 atoms, 144 k-points, bands at 67 k-points): 20 s on 16 vCPUs (Intel Xeon).", "Together these used 18 vCPU-minutes."]}}